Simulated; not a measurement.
{"material": "amorphous SiO₂/largely crystalline HfO₂ with an oxide layer of 50% Dy and 50% Ge", "family": "dipole layers between amorphous silica and largely crystalline hafnia", "design": {"dopant": "Ge", "codopant": "Dy", "share": 50}, "added_cations_1e14_per_cm2": {"Dy": 3.63, "Ge": 3.63}, "method": "Learned potentials made this structure. NEP89 quenched the two films, and PET-MAD relaxed them, and then, with every mass set to 25 u, melted the middle of the stack at 5000 K, held it at 3200 K for 4.5 ps, cooled it to 1400 K in 9 ps and then to 100 K, and relaxed it. r²SCAN in our DFT code at 500 eV (PAW, Γ point, dipole correction) then relaxed it for up to 12 steps, towards 0.12 eV/Å. Atoms tagged 0 stayed where the potentials put them, and those tagged 2 moved as one body. The undoped stacks' and crystalline oxides' values were calculated beforehand in our DFT code, with the same PAW files. A threshold shift is the vacuum step of a blank, which is the same stack with a layer of HfO₂, less this stack's. The learned potential is poor for open 4f shells, so it melted Y in place of Dy, and only the DFT relaxation tells the two apart. There Dy is trivalent, with its 4f electrons held in the core, so their levels are left out of the gap.", "check_against_measurements": "This method missed its check: for six elements, differences between mean shifts were 0.32 V off, where 0.25 was allowed and predicting no change gives 0.44. That supports a large change's direction, and not its size. The other quantities are unchecked. Measured with Dy alone, in other stacks: about −0.25 V from a 1 nm cap, of which an unknown share reached the interface (Van Elshocht et al., Journal of Vacuum Science and Technology B 27, 209, 2009). No measured shift was compared for Ge.", "limits": "There is no silicon channel, gate metal or fixed charge, and the layer was put at the interface by hand. The potentials have no explicit long-range electrostatics. PET-MAD's energies favour large dipoles more than r²SCAN's do, so it probably exaggerates differences between layers. The slab's free faces can set its gap. The melt's height is fixed by an assumed volume for each oxide, which the added thickness mostly repeats.", "note": "This is one small glass. Its step scatters from glass to glass by 0.6 to 1.2 V, depending on the layer, so only the mean of many is a prediction. A state's shares are as our DFT code divides it among the atoms, and another division would give other shares.", "caution": "Some of these results are doubtful; see the notes after them.", "zero_of_the_shifts": "The blank only adds HfO₂ to HfO₂, which should shift nothing, yet its vacuum step lies 0.26 ± 0.05 V from that of the stack with no layer, for an unknown cause. So the zero of these shifts is unsure by about that much, and those from the blank were mostly more negative than the measured ones. This layer's mean shift is negative from the blank and positive from the stack with no layer, so the calculation doesn't show which way it moves a threshold.", "threshold_shift_of_all_cells_V": {"mean": -0.188, "standard_error": 0.068, "cells": 127, "mean_from_the_stack_with_no_layer": 0.074}, "r2SCAN": {"vacuum_step_hafnia_less_silica_eV": -1.918, "slab_gap_eV": 3.779, "highest_filled_state_shares": {"O": 0.95, "Si": 0.02, "Hf": 0.03, "Ge": 0.0, "Dy": 0.01}, "lowest_empty_state_shares": {"O": 0.44, "Si": 0.0, "Hf": 0.52, "Ge": 0.04, "Dy": 0.0}, "threshold_shift_V": 0.141, "largest_force_left_eV_per_angstrom": 0.104, "dopants": {"Dy": {"effective_coordination_number": 5.15, "oxygen_bond_angstrom": 2.286, "share_of_its_oxygens_on_Si": 0.33, "share_of_its_oxygens_on_Hf": 0.72}, "Ge": {"effective_coordination_number": 4.2, "oxygen_bond_angstrom": 1.771, "share_of_its_oxygens_on_Si": 0.31, "share_of_its_oxygens_on_Hf": 0.62}}, "Si_O_Si_bridges": 42, "oxygens_on_one_Si": 12, "O_O_bonds": 0}, "structure_from_the_learned_potentials": {"cell_angstrom": [10.5, 10.5, 30.0], "elements": "O O Si O Si Si Si O O O O Si O O O O O O O Si O Si O Si O Si Si O O Si O Si O O O O O Si O O Si O Si Si O O Si O O O O Si Si O O O Si O Si O O O O O O O O Si O Si Si O O O O O Hf O O Hf Hf Hf O O Hf O O O O O Hf O O Hf Hf Hf Hf O O O O O Hf O Hf O O O Hf O O O O O O O Hf Hf Hf Hf Hf O Hf Hf O O O O O O Hf O O Hf O O O Hf O O Hf O O O Ge Ge O O O O Ge O O O O O Ge O O Dy Dy O Dy O Dy O", "tags": "1010111001001001011010101001001001000011101110100000010011100111011000101121211111112112222112121211112112212112222211111121211111112111122111111111111111111111111111", "positions_angstrom": [[3.302, 1.523, 10.304], [4.858, 1.587, 7.857], [4.773, 6.538, 9.708], [4.294, 5.002, 6.935], [9.816, 1.638, 11.082], [2.461, 2.115, 11.583], [4.145, 7.176, 14.027], [9.667, 4.363, 6.34], [8.791, 8.791, 8.483], [0.892, 1.578, 11.572], [9.619, 6.216, 8.003], [8.195, 3.984, 6.96], [3.825, 5.432, 10.362], [8.882, 0.385, 5.388], [7.023, 5.058, 6.604], [6.073, 2.031, 13.029], [2.601, 3.229, 6.124], [4.593, 0.609, 15.116], [7.693, 5.161, 10.764], [2.325, 1.642, 6.224], [10.453, 6.69, 15.627], [7.65, 1.052, 6.234], [3.159, 7.935, 19.854], [9.894, 7.629, 8.739], [3.132, 1.34, 12.896], [5.708, 5.776, 7.192], [1.197, 8.036, 6.464], [10.458, 7.068, 13.052], [0.794, 8.129, 8.061], [0.125, 5.529, 6.909], [5.654, 7.043, 10.966], [8.999, 10.402, 8.489], [2.305, 1.253, 7.828], [3.599, 6.159, 12.879], [0.942, 1.291, 5.482], [7.701, 0.554, 7.786], [5.988, 5.991, 8.78], [3.509, 1.893, 8.734], [10.083, 9.862, 15.5], [7.748, 7.684, 12.027], [2.864, 5.346, 11.669], [0.524, 9.231, 5.611], [6.947, 6.303, 11.663], [7.556, 5.742, 14.414], [9.565, 3.189, 10.667], [8.339, 3.732, 8.557], [10.486, 5.9, 14.19], [3.242, 3.494, 8.744], [4.696, 9.592, 7.3], [5.389, 7.23, 6.53], [7.774, 2.646, 6.181], [4.857, 0.524, 6.599], [4.173, 8.086, 7.208], [7.032, 2.509, 10.645], [3.883, 7.493, 8.702], [3.593, 0.827, 5.615], [8.094, 3.692, 10.162], [7.491, 7.221, 15.005], [0.641, 7.48, 11.637], [1.544, 5.079, 7.569], [6.196, 0.616, 5.701], [1.47, 1.103, 15.3], [9.419, 0.558, 9.921], [10.127, 7.543, 10.343], [0.556, 6.672, 5.843], [6.476, 10.361, 11.609], [1.563, 6.184, 11.257], [10.387, 0.167, 5.968], [2.803, 8.039, 6.347], [2.924, 4.26, 7.339], [7.06, 1.39, 11.883], [10.269, 0.291, 7.579], [1.151, 4.205, 19.746], [8.44, 0.958, 21.796], [6.1, 4.487, 22.788], [5.039, 9.761, 21.292], [1.825, 6.233, 23.765], [5.007, 6.274, 21.375], [7.112, 4.738, 15.646], [5.432, 5.764, 19.36], [9.506, 3.999, 19.957], [10.105, 5.9, 17.386], [8.678, 1.333, 12.222], [8.551, 7.809, 21.811], [9.51, 0.984, 23.543], [10.05, 6.063, 19.67], [0.669, 8.052, 20.484], [6.099, 0.986, 22.795], [8.296, 2.734, 23.889], [3.155, 7.985, 23.726], [6.988, 6.239, 22.17], [8.734, 4.356, 18.171], [2.976, 8.181, 14.702], [1.826, 9.73, 23.768], [4.068, 8.065, 21.875], [6.989, 2.736, 22.17], [1.794, 9.61, 19.762], [8.294, 6.229, 23.885], [3.296, 4.017, 17.181], [1.547, 6.488, 17.937], [4.936, 9.239, 17.185], [5.193, 6.697, 17.735], [9.512, 4.485, 23.53], [6.283, 2.536, 16.381], [8.445, 3.09, 16.434], [3.151, 0.983, 23.716], [0.074, 2.727, 22.826], [9.014, 5.181, 13.986], [6.989, 9.737, 22.173], [8.56, 4.493, 21.762], [2.576, 6.157, 21.886], [8.294, 9.731, 23.896], [0.073, 6.232, 22.829], [0.073, 9.73, 22.838], [6.098, 7.986, 22.797], [0.786, 4.48, 24.603], [4.032, 4.463, 21.942], [3.909, 0.951, 21.798], [5.526, 0.621, 16.917], [0.533, 0.483, 16.996], [8.695, 0.855, 19.541], [7.788, 9.537, 20.203], [9.511, 7.985, 23.538], [2.638, 2.92, 18.955], [3.153, 4.486, 23.715], [9.214, 1.439, 17.534], [2.652, 0.989, 20.081], [2.594, 9.689, 21.879], [6.745, 1.011, 18.681], [10.248, 4.076, 16.296], [5.086, 4.268, 16.232], [5.891, 4.092, 18.4], [0.785, 0.985, 24.612], [9.195, 8.04, 19.836], [2.806, 2.796, 21.958], [4.104, 3.343, 14.686], [10.077, 2.152, 20.022], [1.824, 2.732, 23.763], [0.784, 7.979, 24.61], [7.511, 2.821, 20.163], [1.624, 6.233, 19.947], [4.438, 1.859, 18.377], [1.941, 9.614, 17.729], [5.124, 2.648, 20.941], [8.509, 0.072, 15.123], [4.57, 1.832, 13.906], [1.2, 4.856, 14.108], [8.768, 7.48, 17.902], [7.186, 6.343, 20.13], [7.858, 9.781, 13.747], [6.743, 8.96, 12.722], [3.625, 4.757, 19.881], [10.229, 9.96, 19.143], [7.295, 10.159, 16.355], [4.564, 6.254, 15.325], [2.619, 3.715, 11.821], [5.925, 2.49, 19.22], [1.347, 8.892, 12.002], [1.433, 2.163, 17.665], [3.293, 7.811, 17.007], [1.666, 9.82, 13.902], [5.268, 8.284, 13.466], [1.768, 3.339, 15.568], [8.7, 1.791, 14.955], [6.864, 8.009, 16.817], [6.585, 5.586, 13.09]]}, "structure_after_r2SCAN": {"cell_angstrom": [10.5, 10.5, 30.0], "elements": "O O Si O Si Si Si O O O O Si O O O O O O O Si O Si O Si O Si Si O O Si O Si O O O O O Si O O Si O Si Si O O Si O O O O Si Si O O O Si O Si O O O O O O O O Si O Si Si O O O O O Hf O O Hf Hf Hf O O Hf O O O O O Hf O O Hf Hf Hf Hf O O O O O Hf O Hf O O O Hf O O O O O O O Hf Hf Hf Hf Hf O Hf Hf O O O O O O Hf O O Hf O O O Hf O O Hf O O O Ge Ge O O O O Ge O O O O O Ge O O Dy Dy O Dy O Dy O", "tags": "1010111001001001011010101001001001000011101110100000010011100111011000101121211111112112222112121211112112212112222211111121211111112111122111111111111111111111111111", "positions_angstrom": [[3.32, 1.481, 10.284], [4.858, 1.587, 7.857], [4.764, 6.528, 9.695], [4.294, 5.002, 6.935], [9.832, 1.614, 11.073], [2.47, 2.066, 11.554], [4.157, 7.086, 13.933], [9.667, 4.363, 6.34], [8.791, 8.791, 8.483], [0.904, 1.546, 11.537], [9.619, 6.216, 8.003], [8.195, 3.984, 6.96], [3.798, 5.414, 10.292], [8.882, 0.385, 5.388], [7.023, 5.058, 6.604], [6.122, 1.954, 12.981], [2.601, 3.229, 6.124], [4.685, 0.532, 15.041], [7.686, 5.114, 10.733], [2.325, 1.642, 6.224], [10.533, 6.626, 15.584], [7.65, 1.052, 6.234], [3.259, 7.72, 19.725], [9.894, 7.629, 8.739], [3.172, 1.369, 12.86], [5.708, 5.776, 7.192], [1.197, 8.036, 6.464], [10.686, 7.201, 13.113], [0.794, 8.129, 8.061], [0.125, 5.529, 6.909], [5.639, 6.998, 10.969], [8.999, 10.402, 8.489], [2.305, 1.253, 7.828], [3.59, 6.101, 12.781], [0.942, 1.291, 5.482], [7.701, 0.554, 7.786], [5.988, 5.991, 8.78], [3.509, 1.893, 8.734], [10.021, 9.641, 15.454], [7.762, 7.626, 11.978], [2.839, 5.284, 11.592], [0.524, 9.231, 5.611], [6.949, 6.251, 11.627], [7.624, 5.682, 14.334], [9.568, 3.166, 10.672], [8.339, 3.732, 8.557], [10.58, 5.882, 14.133], [3.242, 3.494, 8.744], [4.696, 9.592, 7.3], [5.389, 7.23, 6.53], [7.774, 2.646, 6.181], [4.857, 0.524, 6.599], [4.173, 8.086, 7.208], [7.05, 2.447, 10.598], [3.883, 7.493, 8.702], [3.593, 0.827, 5.615], [8.1, 3.648, 10.15], [7.527, 7.136, 14.979], [0.7, 7.46, 11.55], [1.544, 5.079, 7.569], [6.196, 0.616, 5.701], [1.426, 0.859, 15.144], [9.424, 0.538, 9.916], [10.103, 7.516, 10.344], [0.556, 6.672, 5.843], [6.488, 10.297, 11.525], [1.508, 6.095, 11.204], [10.387, 0.167, 5.968], [2.803, 8.039, 6.347], [2.924, 4.26, 7.339], [7.085, 1.319, 11.823], [10.269, 0.291, 7.579], [1.165, 4.028, 19.558], [8.476, 0.784, 21.668], [6.144, 4.295, 22.657], [5.088, 9.567, 21.165], [1.869, 6.041, 23.634], [5.035, 6.076, 21.292], [7.209, 4.609, 15.512], [5.404, 5.644, 19.254], [9.532, 3.839, 19.836], [10.183, 5.736, 17.298], [8.692, 1.275, 12.197], [8.599, 7.612, 21.677], [9.554, 0.792, 23.412], [10.103, 5.893, 19.577], [0.764, 7.865, 20.374], [6.142, 0.794, 22.664], [8.34, 2.542, 23.759], [3.199, 7.793, 23.596], [7.032, 6.047, 22.039], [8.784, 4.197, 18.049], [2.959, 8.03, 14.635], [1.869, 9.538, 23.638], [4.116, 7.877, 21.756], [7.033, 2.543, 22.04], [1.862, 9.423, 19.617], [8.338, 6.037, 23.754], [3.306, 3.884, 17.054], [1.617, 6.323, 17.836], [4.965, 9.088, 17.137], [5.245, 6.49, 17.564], [9.556, 4.293, 23.399], [6.36, 2.438, 16.366], [8.475, 2.957, 16.328], [3.195, 0.79, 23.585], [0.118, 2.534, 22.696], [9.098, 5.252, 13.808], [7.033, 9.544, 22.042], [8.598, 4.319, 21.642], [2.614, 5.958, 21.768], [8.338, 9.538, 23.765], [0.117, 6.04, 22.698], [0.116, 9.538, 22.707], [6.142, 7.794, 22.666], [0.829, 4.288, 24.472], [4.074, 4.262, 21.824], [3.946, 0.758, 21.661], [5.534, 0.467, 16.842], [0.577, 0.314, 16.865], [8.742, 0.692, 19.413], [7.841, 9.35, 20.078], [9.554, 7.793, 23.408], [2.664, 2.764, 18.784], [3.197, 4.294, 23.584], [9.265, 1.272, 17.433], [2.714, 0.793, 19.929], [2.64, 9.507, 21.747], [6.764, 0.84, 18.616], [10.302, 3.957, 16.151], [5.14, 4.182, 16.165], [5.896, 3.974, 18.333], [0.829, 0.793, 24.481], [9.295, 7.893, 19.727], [2.833, 2.598, 21.834], [4.179, 3.256, 14.634], [10.111, 1.992, 19.921], [1.868, 2.54, 23.632], [0.828, 7.787, 24.479], [7.554, 2.679, 20.037], [1.689, 6.042, 19.832], [4.47, 1.734, 18.246], [1.969, 9.422, 17.59], [5.166, 2.466, 20.816], [8.49, -0.069, 15.07], [4.613, 1.749, 13.828], [1.271, 4.822, 14.032], [8.851, 7.324, 17.823], [7.18, 6.148, 20.001], [7.837, 9.704, 13.669], [6.723, 8.897, 12.634], [3.636, 4.578, 19.77], [10.296, 9.793, 19.081], [7.308, 10.015, 16.316], [4.584, 6.15, 15.212], [2.595, 3.674, 11.741], [5.963, 2.349, 19.094], [1.442, 8.864, 11.821], [1.486, 2.002, 17.476], [3.344, 7.634, 16.874], [1.342, 9.348, 13.902], [5.265, 8.212, 13.401], [1.803, 3.16, 15.4], [8.759, 1.634, 14.884], [6.923, 7.874, 16.812], [6.607, 5.528, 13.051]]}, "notes_on_the_results": {"known_limit": "Where our DFT code holds a lanthanide's 4f shell in the core, it uses pslibrary's PAW files with an added f projector. That projector was set by agreement with VASP, so a repeat in VASP isn't wholly independent. "}, "run_times": ["melt and quench of 2 cells with the learned potential PET-MAD, 64 runs (166 atoms): 1,964 to 5,375 s each on 4 vCPUs (AMD EPYC, Intel Xeon).", "r²SCAN relaxation in our DFT code, 128 runs (166 atoms): 105 to 1,311 s each on 16 vCPUs (AMD EPYC, Intel Xeon).", "HSE06 single point in our DFT code, 4 runs (166 atoms): 472 to 553 s each on 16 vCPUs (AMD EPYC)."]}